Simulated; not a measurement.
{"formula": "YbAs", "space_group": "Fm-3m", "property": "a calculation that gave no result", "of": "relaxed structure and ground state", "method": {"name": "LAK", "program": "VASP 6.6.1", "in_general": "The crystal is relaxed with density functional theory in VASP, a plane-wave PAW code, using LAK, a meta-GGA functional, with spin. DFT starts from a learned potential's guess (PET-MAD or PET-OMat) where that lies near the starting structure, and from the starting structure too where the guess goes far. A few collinear magnetic orders are tried wherever a moment survives, and the relaxation keeps the starting symmetry unless such an order lowers it. All this is at 0 K, for perfectly ordered crystals, without zero-point energy, spin–orbit coupling, a Hubbard U or long-range dispersion forces. VASP gives the energies, forces and stresses, and our own optimiser moves the atoms and the cell, with the stress corrected for the finite cutoff."}, "notes": ["Its times may leave out other runs that it had begun."], "structure": {"relaxed_in": null, "starting_structure": "a measured one from the Crystallography Open Database", "before_relaxation": {"space_group": "Fm-3m", "cell": {"a": 5.698}, "sites": [["Yb", "4a", 0, 0, 0], ["As", "4b", 0.5, 0.5, 0.5]]}}, "notes_on_the_results": {"notes": ["The electrons settled in another state when the bands were calculated."]}, "run_times": {"this_calculation": ["VASP, LAK single point, 8 runs (light settings): from 33 s (2 atoms, 9×9×9 k-mesh) to 2.0 h (8 atoms, 256 k-points, spin-polarised) on 4 vCPUs, summing to 3.2 h.", "VASP, LAK single point (8 atoms, 245 k-points, spin-polarised): 48 min on 16 vCPUs (Intel Xeon).", "The learned potential PET-OMat, finite-difference Hessian to precondition DFT's relaxation, 8 runs: from 7 s (2 atoms) to 12 s (4 atoms) on 4 vCPUs (Intel Xeon), summing to 80 s.", "VASP, LAK relaxation (2 atoms, 1,024 k-points, spin-polarised, 3 steps): 9.2 min on 4 vCPUs (AMD EPYC).", "VASP, LAK relaxation, 7 runs (spin-polarised): from 7.0 min (2 atoms, 13×13×13 k-mesh, 3 steps) to 4.0 h (4 atoms, 1,323 k-points, 18 steps) on 16 vCPUs, summing to 9.8 h.", "VASP, LAK single point with band energies (4 atoms, 1,323 k-points, bands at 150 k-points, spin-polarised): 22 min on 16 vCPUs (Intel Xeon).", "Together these used 189 vCPU-hours."]}}